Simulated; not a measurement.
{"formula": "Ce3NiPt2Pb2Sn", "space_group": "Amm2", "property": "magnetic ground state among collinear orders", "method": {"name": "r²SCAN", "program": "dft", "known_error": "On compounds of Ce, Yb and the actinides in our tests, it told rightly whether a magnet has a net moment or is an antiferromagnet in 29 of 41, and gave moments to 30 of 43 that have no magnetic order. Its competing phases and elements may have used any of our builds. Put on one zero, their energies agreed within 0.13 meV per atom in nine of ten, but about one magnetic run in fifty ended in another state."}, "notes": ["The moments are spins alone, and a site's is that within a sphere whose radius is about 0.4 of its atom's shortest bond.", "A label such as Ce1 counts that element's sites, in the structure's order.", "The values with spin–orbit coupling rest on a further run, with no atom moved and the spins started along c. All the others leave it out. A small change in Ce's spin doesn't show that the coupling matters little.", "The polarisation is averaged over about 0.1 eV.", "r²SCAN leaves the 4f electron of trivalent Ce at the Fermi level, which can make an insulator a metal. A partly filled 4f shell has several states in r²SCAN, and a calculation can end in one that is up to 0.1 eV per atom above the lowest.", "r²SCAN can give a metal moments that are too large, or that the real one lacks, and can choose the wrong order.", "The moment on Ce is the spin alone, without the orbital moment, which opposes the spin and is usually larger."], "caution": "Some of these results are doubtful; see the notes after them.", "values": {"magnetic_order": "ferromagnetic", "kind_of_order_is_decided_in_this_method": true, "net_moment_μB_per_formula_unit": 3.13, "magnetisation_T": 0.17, "site_moments_μB": {"Ce1": 0.97, "Ce2": 0.97, "Ni": 0.04}, "spin_polarisation_at_fermi_level_percent": 42, "with_spin_orbit": {"sizes_of_spin_moments_μB": {"Ce": 0.93}, "net_spin_moment_μB_per_formula_unit": 3.1}, "without_it_on_the_same_k_points": {"sizes_of_spin_moments_μB": {"Ce": 0.97}, "net_spin_moment_μB_per_formula_unit": 3.2}, "list_of_orders": [{"order": "spins opposed in all of the Ce1–Ce2 pairs at 4.00 Å, none of the Ce2–Ce2 pairs at 4.04 Å and none of the Ce1–Ce1 pairs at 4.07 Å", "energy_meV_per_magnetic_atom": -23}, {"order": "spins opposed in all of the Ce1–Ce2 pairs at 4.00 Å, none of the Ce2–Ce2 pairs at 4.04 Å and all of the Ce1–Ce1 pairs at 4.07 Å", "energy_meV_per_magnetic_atom": -16.6}, {"order": "spins opposed in none of the Ce1–Ce2 pairs at 4.00 Å, none of the Ce2–Ce2 pairs at 4.04 Å and all of the Ce1–Ce1 pairs at 4.07 Å", "energy_meV_per_magnetic_atom": -16.4}, {"order": "parallel spins", "energy_meV_per_magnetic_atom": 0}]}, "structure": {"cell": {"a": 4.064, "b": 13.418, "c": 7.704}, "sites": [["Ce", "2a", 0, 0, 0], ["Ce", "4d", 0, 0.2048, 0.3781], ["Ni", "2a", 0, 0, 0.5669], ["Pt", "4e", 0.5, 0.1629, 0.0936], ["Pb", "4e", 0.5, 0.1219, 0.7061], ["Sn", "2b", 0.5, 0, 0.3416]], "relaxed_in": "r²SCAN", "starting_structure": "a calculated one from the Open Quantum Materials Database"}, "ground_state": {"method": "r²SCAN", "program": "dft", "energy_above_hull_meV_per_atom": 0}, "notes_on_the_results": {"notes": ["By their coarse meshes of k-points, the list's energies can be several meV off.", "This is the lowest state found from 11 collinear starts. The list's distances and energies, per Ce, are from rougher runs with fewer k-points, on the structure relaxed from parallel spins. With the two compared states relaxed and with the full k-points, the best other state lies 6.4 meV per Ce higher. The list leaves out further states, from −11.2 up.", "The list's differences are far larger than the final runs', so its states probably have other fillings of the orbitals, and those differences aren't couplings of the spins."]}}